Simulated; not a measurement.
{"property": "adsorption energy", "adsorbate": "RuO4", "adsorbate_name": "ruthenium tetroxide", "adsorbate_formula": "O4Ru", "surface": "bare α-MoO₃(010)", "series": ["Adsorption of compounds of Ru on bare α-MoO₃(010), changing the ligands", "Adsorption of RuO4 on bare oxides, changing the oxide"], "definition": "The energy of the slab with one adsorbate, less those of the relaxed clean slab and the free adsorbate, so that a negative one means binding. It has no zero-point, thermal or spin–orbit term.", "method": "Plane-wave PAW DFT, with a dipole correction and Gaussian smearing of 0.01 eV, extrapolated to none. r²SCAN+rVV10 relaxed the slabs at a cutoff of 570 eV with a shifted 2×2 mesh. rev-vdW-DF2, RPBE-D3, HSE06-D3 and ωB97M-V are self-consistent single points on those structures, at 510 eV (570 for ωB97M-V). D3 is the dftd3 library's, with zero damping for RPBE and Becke–Johnson damping for HSE06. The free adsorbate is in a box, at Γ. The DFT code's cutoffs are the middle of a smooth edge, and its single points have its search for lower electronic states. The slab's runs have no spin, and that with the adsorbate was tested for a magnetic state.", "slab": "The slab was cut from the bulk crystal, with one double layer of octahedra, of which the lower Mo and two in three of their O are held. Its cell has 54 O and 18 Mo, and one adsorbate on one side, which is 0.77 per nm².", "search": "The learned potential PET-MAD with D3 and another learned potential proposed poses from 208 starts and 48 further moves. DFT took a few steps in 10 trials, and went on to relax 4. The search was for the whole molecule, and didn't look for its reactions, whose products may lie much lower. Starts were put in contact, so a barrier may lie between the gas and a structure here.", "known_errors": "Against 25 measured energies of small molecules on bare MgO, TiO₂ and ZnO, r²SCAN+rVV10 passed our check. It missed them by 0.12 eV on average (20% of their mean), always binding too strongly, and changes between like cases by 0.08 eV (23%). The other methods' errors in the energies were 9% in rev-vdW-DF2, 17% in RPBE-D3, 24% in HSE06-D3 and 19% in ωB97M-V. None of those adsorbates had Ru, so this case counts as unchecked. In 76 adsorptions of molecules on silicon and, less often, its oxide and nitride, mostly weak ones, the mean differences from our values corrected to CCSD(T) were 8% (0.05 eV) for r²SCAN+rVV10, 10% for rev-vdW-DF2, 12% for ωB97M-V, 15% for RPBE-D3 and 17% for HSE06-D3. In 70 random cases, two searches that were at least as thorough as this one differed by over 0.05 eV in five (by up to 1.2 eV, or about 50%), and in a sixth only one of them found a minimum with the molecule whole. So a lower structure is missed in a few per cent or more. In 25 cases, 1.3 to 2 times the area moved the energy by 0.02 eV on average (1%), and 0.19 at most. In 27 cases on nine crystalline faces, a slab half as thick again moved it by 0.01 eV on average (1%) and 0.08 at most, but on rutile TiO₂(110) the thickness moved it by up to 0.3 eV (12%).", "notes": ["The face's indices are those of the setting Pbnm. The slab is one sheet, which is too thin for a step that removes Mo."], "adsorption_energy_eV": {"r²SCAN+rVV10": -0.4, "rev-vdW-DF2": -0.23, "RPBE-D3": -0.32, "HSE06-D3": -0.38, "ωB97M-V": -0.37}, "agreement": "The 5 functionals agree on the sign. They span 0.17 eV, or 42% of r²SCAN+rVV10's value.", "in_r²SCAN+rVV10": {"geometry": {"about": "A bond here is a distance within 0.4 Å of the sum of two covalent radii, or 0.3 Å with H.", "binding": "No atom of it is within bonding distance of the surface, and it has no ordinary hydrogen bond.", "pair_that_comes_nearest_to_a_bond_ang": {"adsorbate Ru to surface O": 3.17}, "height_of_its_lowest_O_over_the_outermost_O_ang": 0.51, "its_most_changed_bonds_free_and_adsorbed_ang": {"Ru–O": [[1.682, 1.69], [1.682, 1.68], [1.682, 1.68], [1.682, 1.68]]}, "largest_move_in_the_slab_but_for_H_ang": {"O": 0.09}, "shortest_distance_to_its_periodic_images_ang": 8.54}, "parts_of_the_energy_eV": {"straining_the_slab": 0.02, "straining_the_adsorbate": 0.0, "joining_the_two_in_those_shapes": -0.42}, "rVV10's_term_within_the_whole_eV": -0.25, "bader_charges_e": {"net_on_the_adsorbate's_atoms": 0.0}, "dipole_of_the_free_adsorbate_debye": 0.0, "shift_of_the_vacuum_level_on_adsorption_eV": -0.07, "vibrations": {"about": "Harmonic and unscaled. The slab is fixed. Modes against the surface are rough, and those under 100 cm⁻¹ aren't listed.", "free_per_cm": [987, 986, 986, 966, 363, 363, 363, 336, 336], "adsorbed_per_cm": [988, 987, 978, 960, 362, 361, 360, 340, 340, 103], "change_of_zero_point_energy_on_adsorption_eV": 0.02}, "other_relaxed_structures": [{"binding": "No atom of it is within bonding distance of the surface, and it has no ordinary hydrogen bond.", "energy_from_the_same_zero_eV": -0.36}], "structure": {"about": "In Å, from the slab's nearest atom, with z along the outward normal.", "cell_ang": [[11.036, 0.0, 0.0], [0.0, 11.71, 0.0], [0.0, 0.0, 23.0]], "adsorbate": ["Ru 2.24 -2.26 2.12", "O 3.87 -1.97 2.40", "O 1.89 -1.98 0.49", "O 1.88 -3.86 2.51", "O 1.32 -1.23 3.07"], "nearest_atoms_of_the_slab": ["O 0.00 0.00 0.00", "O 3.81 0.00 0.00", "O 0.00 -4.00 -0.01", "O 3.81 -4.01 -0.01", "O 0.05 -2.06 -1.86", "O 3.76 -2.06 -1.86", "O 1.91 -0.20 -2.17", "Mo 0.06 -3.80 -1.67", "Mo 3.75 -3.80 -1.67", "O 1.91 -4.09 -2.18", "Mo 0.06 0.11 -1.66", "Mo 3.75 0.12 -1.67"]}}, "orbital_levels_from_the_vacuum_eV": {"about": "A thin slab's edges differ from a thick crystal's, and may be those of either face. An empty level within 1.2 eV of the vacuum is left out.", "r²SCAN+rVV10": {"clean_slab_over_the_whole_zone": {"highest_filled": -8.9, "lowest_empty": -6.58}, "free_adsorbate": {"highest_filled": -9.23, "lowest_empty": -5.73}, "clean_slab_on_the_mesh": {"highest_filled": -9.01, "lowest_empty": -6.4}, "with_the_adsorbate_on_the_mesh": {"highest_filled": -8.94, "lowest_empty": -6.32, "shares_of_those_on_the_adsorbate": [0.0, 0.0]}}, "HSE06": {"clean_slab_over_the_whole_zone": {"highest_filled": -9.62, "lowest_empty": -6.35}, "free_adsorbate": {"highest_filled": -10.05, "lowest_empty": -5.56}, "clean_slab_on_the_mesh": {"highest_filled": -9.74, "lowest_empty": -6.15}, "with_the_adsorbate_on_the_mesh": {"highest_filled": -9.67, "lowest_empty": -6.08, "shares_of_those_on_the_adsorbate": [0.0, 0.0]}}}, "runs_below": "They are those on the slab with its adsorbate, and any that ran out of memory. The references' had like inputs, and are left out with their warnings. The first steps were stopped after six on purpose, which the DFT code can call a failure.", "run_times": ["relaxations with a learned potential, and not DFT (77 atoms): 12 s on one shared H100.", "search for poses with the learned potential PET-MAD-S 1.6.0 and D3 (77 atoms): 1,059 s on 16 vCPUs (AMD EPYC).", "r²SCAN+rVV10 first steps from several poses in the DFT code, 3 runs (77 atoms): 320 to 407 s each on 8 vCPUs (AMD EPYC, Intel Xeon).", "r²SCAN+rVV10 relaxation, 4 runs (77 atoms): 112 to 222 s each on 8 vCPUs (Intel Xeon).", "r²SCAN+rVV10 forces at displaced structures, for vibrations, in the DFT code (77 atoms): 953 s on 8 vCPUs (AMD EPYC).", "r²SCAN+rVV10 single point, 2 runs (77 atoms): 545 to 640 s each on 8 vCPUs (AMD EPYC).", "rev-vdW-DF2 and RPBE single points (77 atoms): 40 s on 8 vCPUs (AMD EPYC).", "HSE06 single point (77 atoms): 705 s on 8 vCPUs (AMD EPYC).", "run in the DFT code that needed more memory: 1,113 s on 8 vCPUs (AMD EPYC).", "ωB97M-V single point (77 atoms): 1,186 s on 16 vCPUs (AMD EPYC)."]}